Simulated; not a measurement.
{"material": "amorphous Si₇₈Y₂₂ oxynitride with 73% N", "nominal_atomic_percent": {"N": 42.39, "O": 15.68, "Si": 32.71, "Y": 9.23}, "how_its_cells_were_made": "The learned potential PET-MAD-S 1.6 cooled 6 melts of about 99 atoms (starting temperature 3700 to 4000 K) at 81 to 89 K/ps, with its pressure corrected to DFT's, to 45% of their starting temperature, and then to 300 K in a few ps. VASP, in r²SCAN+rVV10 without spin, then relaxed each glass's atoms and volume at 0 K. Springs kept the hot anions from pairing. So fast a quench leaves more disorder than a real glass has, and the composition may really crystallise or unmix.", "cell": "Number 1 of 6. One cell's values scatter about the glass's.", "atoms_in_the_cell": {"N": 41, "O": 16, "Si": 32, "Y": 9}, "structure": {"method": "A learned potential's quench, last relaxed in r²SCAN+rVV10 by our DFT code.", "cubic_cell_side_angstrom": 10.451, "positions_angstrom": {"N": [[6.7, 7.78, 9.05], [1.51, 8.76, 6.54], [0.41, 8.41, 0.84], [5.1, 7.6, 3.8], [9.72, 2.52, 3.27], [4.28, 1.85, 7.03], [9.84, 4.68, 6.18], [3.31, 6.78, 7.22], [4.9, 9.23, 0.24], [1.81, 2.44, 0.6], [7.13, 6.09, 1.39], [3.89, 4.12, 8.49], [4.02, 0.46, 2.34], [10.33, 1.72, 5.77], [7.93, 9.55, 0.35], [10.05, 7.5, 4.85], [7.48, 8.87, 4.34], [6.33, 0.26, 8.7], [2.19, 10.3, 0.59], [8.93, 7.82, 2.42], [5.56, 10.4, 5.22], [6.17, 8.09, 6.3], [2.11, 8.79, 3.72], [1.63, 2.98, 7.21], [4.55, 3.89, 0.71], [2.95, 0.41, 5.11], [7.71, 0.82, 2.57], [9.02, 7.14, 10.0], [8.39, 6.73, 7.05], [4.19, 4.82, 3.45], [4.13, 1.38, 9.8], [9.65, 5.34, 2.93], [1.48, 1.13, 3.0], [3.49, 6.8, 1.5], [7.94, 1.9, 0.02], [7.59, 6.1, 4.43], [4.49, 6.37, 9.72], [8.31, 10.23, 6.63], [10.16, 9.94, 4.26], [7.61, 2.24, 5.14], [1.4, 3.89, 4.52]], "O": [[0.6, 9.84, 8.86], [3.77, 9.88, 7.8], [10.14, 4.16, 10.35], [2.56, 6.4, 4.2], [10.06, 0.62, 1.07], [7.1, 3.49, 2.92], [2.53, 8.16, 9.53], [0.57, 6.89, 8.19], [7.47, 5.13, 9.4], [3.67, 4.33, 5.93], [1.34, 4.41, 2.11], [2.16, 5.1, 10.36], [5.78, 5.71, 7.31], [4.66, 2.4, 4.35], [6.1, 2.93, 9.09], [8.29, 2.18, 7.77]], "Si": [[8.43, 0.68, 1.03], [1.15, 1.08, 1.26], [6.5, 9.33, 9.76], [7.27, 1.74, 8.97], [4.44, 1.18, 5.4], [6.95, 9.66, 5.83], [3.26, 3.3, 7.17], [3.92, 7.78, 0.03], [1.32, 9.18, 10.17], [4.32, 5.77, 8.11], [0.88, 8.73, 4.95], [8.59, 1.45, 6.29], [1.14, 3.94, 0.48], [2.66, 10.4, 3.47], [3.83, 0.2, 0.63], [2.86, 4.82, 4.6], [9.2, 8.27, 0.76], [9.11, 6.12, 5.59], [7.47, 6.54, 10.21], [4.55, 3.06, 9.67], [8.23, 6.2, 2.69], [0.52, 3.41, 6.0], [8.0, 2.23, 3.49], [3.99, 6.5, 3.14], [4.68, 0.66, 8.29], [0.09, 1.18, 4.06], [0.14, 4.02, 3.24], [6.53, 7.46, 4.68], [9.09, 8.68, 3.91], [1.93, 7.54, 7.69], [3.69, 5.36, 0.41], [6.78, 7.03, 7.48]], "Y": [[0.91, 6.96, 2.46], [9.59, 5.2, 8.55], [6.02, 9.84, 2.82], [9.39, 8.57, 8.03], [1.77, 0.61, 7.19], [3.86, 8.65, 5.74], [7.0, 3.85, 0.74], [3.37, 2.82, 2.51], [6.09, 3.99, 4.85]]}}, "density": {"method": "The volume that VASP's r²SCAN+rVV10 gave after the learned potential's quench.", "known_error": "It was 4% from the measured density (root mean square) in 45 oxide glasses and dense films.", "g_per_cm3": 3.68}, "thermal_conductivity": {"method": "Calculated by the harmonic theory of Allen and Feldman, in r²SCAN+rVV10 without spin, by our plane-wave PAW DFT code. That relaxed the cell's atoms again at its volume, to 0.003 eV/Å, and found its force constants by perturbation theory, at 500 eV and Γ. They were interpolated to 4×4×4 wavevectors, with the long-ranged forces of the Born charges. A mode's diffusivity sums its couplings to the others by the heat flux, and we gave that sum's delta function a Gaussian's standard deviation of 1.6 meV, which is four spacings of the lower half of the modes. The modes have Bose–Einstein statistics, and the structure is frozen at every temperature. Anharmonicity, the long free paths of sound waves, any electrons' heat and a film's interfaces are left out.", "known_error": "It usually reads low, and it failed its check on films. For about 55 bulk oxide glasses at room temperature, it gave a median 0.8 of the measured value, and 0.65 to 1.1 for eight in ten. About a quarter of those were measured as diffusivities, which we multiplied by our own heat capacities. For 19 oxide and nitride films the median was 0.8 too, but that range was 0.5 to 1.6, and it predicted the changes between one laboratory's films no better than assuming none. In–Zn and In–Ga–Zn oxides read 0.45 to 0.75, and no oxide of Hf or Zr could be checked. Other temperatures are nearly unchecked, and the cold values can be much lower still, as Si₃N₄'s was at 100 K.", "cautions": ["Some of these results are doubtful; see the notes after them."], "at_300_k_w_per_m_k": 1.04, "along_x_y_and_z_at_300_k_w_per_m_k": [1.0, 1.08, 1.03], "by_temperature_w_per_m_k": {"100 K": 0.397, "150 K": 0.626, "200 K": 0.804, "250 K": 0.938, "300 K": 1.04, "400 K": 1.17, "500 K": 1.26, "600 K": 1.31}, "notes_on_the_results": {"cautions": ["In this cell, halving or doubling the Gaussian changes the value at 100 K by 10%."]}}, "dielectric_response": {"method": "Perturbation theory in r²SCAN+rVV10 by our DFT code, on a shifted 2×2×2 mesh, with the ions' part from the harmonic modes at Γ. One soft mode can dominate that part in a cell.", "known_error": "These weren't themselves checked against measurements. In 356 oxide cells both constants were a median 2% above those of a method in VASP, whose static constant erred by about 25% against measured oxides. That one was 1.6 to 1.8 times too high for five of nine films with much La or Zr, and only 0.4 to 0.6 of the four highest measured constants, those of Nb₂O₅, SrTa₂O₆, LaLuO₃ and a bismuth borate.", "electronic_dielectric_constant": 4.12, "static_dielectric_constant": 11.3, "mean_born_charges_e": {"N": -2.51, "O": -2.14, "Si": 3.24, "Y": 3.69}}, "run_times": ["r²SCAN+rVV10 relaxation, perturbation theory with a field and Allen–Feldman sums in our DFT code (98 atoms): 527 s on 16 vCPUs (AMD EPYC)."]}